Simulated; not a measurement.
{"formula": "Ba2Mo3As3", "space_group": "P-6m2", "property": "electric field gradients and quadrupole couplings", "method": {"name": "r²SCAN", "program": "dft", "known_error": "In our tests on 74 crystals, 83 quadrupole couplings of various elements lay typically 10% from the measured ones, and within 25% four times in five, though small ones can be far off."}, "notes": ["The gradients are for atoms at rest. Vzz is the tensor's principal value of largest size. A coupling is the size of eQVzz/h, for the isotope's tabulated quadrupole moment Q (Stone, IAEA, INDC(NDS)-0833, 2021). A site's number counts its element's sites in the structure's order."], "caution": "Some of these results are doubtful; see the notes after them.", "structure": {"cell": {"a": 9.979, "c": 4.508}, "sites": [["Ba", "1a", 0, 0, 0], ["Ba", "3k", 0.2051, 0.7949, 0.5], ["Mo", "3j", 0.7571, 0.2429, 0], ["Mo", "3k", 0.5783, 0.4217, 0.5], ["As", "3j", 0.4877, 0.5123, 0], ["As", "3k", 0.8476, 0.1524, 0.5]], "relaxed_in": "r²SCAN", "starting_structure": "a guess, made by putting other elements into another crystal's structure, and relaxing or resizing it with learned potentials"}, "values": {"sites": {"Ba1": {"Vzz_1e21_V_per_m2": -7.28, "asymmetry": 0.0, "isotope": "137Ba", "quadrupole_coupling_size_MHz": 41.5, "highest_NQR_line_MHz": 20.8}, "Ba2": {"Vzz_1e21_V_per_m2": -17.5, "asymmetry": 0.85, "isotope": "137Ba", "quadrupole_coupling_size_MHz": 100.0, "highest_NQR_line_MHz": 55.7}, "Mo1": {"Vzz_1e21_V_per_m2": -6.11, "asymmetry": 0.56, "isotope": "95Mo", "quadrupole_coupling_size_MHz": 3.25, "highest_NQR_line_MHz": 0.924}, "Mo2": {"Vzz_1e21_V_per_m2": -8.6, "asymmetry": 0.31, "isotope": "95Mo", "quadrupole_coupling_size_MHz": 4.57, "highest_NQR_line_MHz": 1.35}, "As1": {"Vzz_1e21_V_per_m2": -3.45, "asymmetry": 0.78, "Vzz_axis": "at right angles to c", "isotope": "75As", "quadrupole_coupling_size_MHz": 26.0, "highest_NQR_line_MHz": 14.3}, "As2": {"Vzz_1e21_V_per_m2": -6.78, "asymmetry": 0.57, "Vzz_axis": "at right angles to c", "isotope": "75As", "quadrupole_coupling_size_MHz": 51.0, "highest_NQR_line_MHz": 26.8}}}, "ground_state": {"method": "r²SCAN", "program": "dft", "energy_above_hull_meV_per_atom": 0, "magnetic_order": "none"}, "notes_on_the_results": {"notes": ["By Löwdin's projections, As1's p orbital along the axis of Vzz holds 1.34 electrons, and the two across it 1.27 each on average; As2's p orbital along the axis of Vzz holds 1.32 electrons, and the two across it 1.28 each on average. These counts move charge from anions to cations, so they compare only between sites with like neighbours, and to about 0.03 electron. In our tests an imbalance of under 0.2 electron followed the gradient poorly.", "At Ba1, Ba2, Mo1 and Mo2, a coarser mesh of k-points may change the gradient by up to a quarter, or by 0.04 × 10²¹ V/m² where it is small.", "Where the asymmetry is near 1, Vzz's sign and axis say little."]}, "run_times": {"this_property": ["r²SCAN single point with electric field gradients (16 atoms, 686 k-points): 43 s on 16 vCPUs (Intel Xeon).", "r²SCAN single point with electric field gradients (16 atoms, 275 k-points): 38 s on 4 vCPUs (AMD EPYC).", "r²SCAN single point (16 atoms, 275 k-points): 56 s on 4 vCPUs (AMD EPYC).", "Together these used 18 vCPU-minutes."]}}